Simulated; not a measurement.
{"formula": "W2MoTe4Se2", "space_group": "P3m1", "property": "second-order optical susceptibility", "method": {"name": "r²SCAN perturbation theory to third order, for the electrons at low frequency with the ions held, on the structure from r²SCAN+rVV10", "program": "The DFT code, with our own scripts for the figures over directions", "known_error": "The error of these figures isn't known, since our tests against measurement counted no such run."}, "notes": ["The response has local fields but no excitons, and keeps r²SCAN's own gap, which is about 1.0 eV on its k-mesh, though a mesh can miss the band edges.", "If spin–orbit coupling, which this response leaves out, makes the real gap narrower than r²SCAN's is without it, the electrons' response is probably larger, and if it closes or inverts the gap these values don't hold.", "The remaining notes are on the crystal's structure and ground state.", "The ground state's two gaps alone don't show whether spin–orbit coupling has inverted the bands.", "With spin–orbit coupling a gap in r²SCAN+rVV10 is usually too narrow, unless the bands are inverted, so it needn't be nearer the real one than the gap without."], "caution": "Some of these results are doubtful; see the notes after them.", "values": {"powder_d_pm_per_V": null, "largest_d_with_pump_and_harmonic_polarised_alike_pm_per_V": null}, "structure": {"cell": {"a": 3.451, "c": 21.482}, "sites": [["W", "1a", 0, 0, 0], ["W", "1a", 0, 0, 0.3481], ["Mo", "1b", "1/3", "2/3", 0.6654], ["Te", "1a", 0, 0, 0.5803], ["Te", "1a", 0, 0, 0.7505], ["Te", "1b", "1/3", "2/3", 0.0854], ["Te", "1b", "1/3", "2/3", 0.9146], ["Se", "1b", "1/3", "2/3", 0.2729], ["Se", "1b", "1/3", "2/3", 0.4233]], "relaxed_in": "r²SCAN+rVV10", "starting_structure": "a calculated one from the Alexandria database"}, "ground_state": {"method": "r²SCAN+rVV10", "program": "dft", "energy_above_hull_meV_per_atom": 52, "magnetic_order": "none"}, "notes_on_the_results": {"notes": ["This run failed a check, so its figures are only in these notes, as calculated, and aren't given as values. In r²SCAN+rVV10 the least direct gap is only 0.48 eV, under our limit of 0.7 eV, below which a response of third order depends strongly on the gap, and may not be converged.", "d = χ⁽²⁾/2 in pm/V, with x along a and z along c: d₂₂ = −31.7, d₃₃ = −21.6, d₃₁ = +8.09, and symmetry gives the rest.", "Kurtz and Perry's root mean square over orientations, as for a powder, is 24.1 pm/V. With the pump and its harmonic polarised alike, d reaches 34.3 pm/V, at θ = 78° from z and φ = 30° from x.", "The electrons' refractive index at low frequency is 4.102 for light polarised across c and 2.550 along it. Miller's ratio, the powder's d over the cube of the mean susceptibility of 12.4, is 0.013 pm/V. The run bounds its own numerical error at 0.02 pm/V in an entry of d.", "The remaining notes are on the crystal's structure and ground state.", "In a separate calculation of its elastic constants at 0 K, a strain lowered the structure's energy, so it came out mechanically unstable. These values are for it undistorted.", "In r²SCAN+rVV10, a gap as narrow as this crystal's is often half the real one, or less."]}, "run_times": {"this_property": ["r²SCAN DFPT Raman tensors and χ⁽²⁾ with their ground state (9 atoms, 98 k-points, 972-point k-mesh for the density and further k-points of its own for the field's response): 5.9 min on 16 vCPUs (AMD EPYC)."]}}